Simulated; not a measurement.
{"formula": "Ba2AlNbO6", "space_group": "Fm-3m", "property": "point defect", "of": {"defect": "Al on Nb's site"}, "method": {"name": "HSE06 supercell at one k-point, with the atoms held where r²SCAN left them after a search in PBEsol, and corrected for its size", "program": "VASP 6.6.1, with our DFT code for the band gap and the permittivities, and pydefect 0.10.1 for the correction", "known_error": "This sort of defect wasn't checked systematically, but donors' levels deeper than 0.1 eV were 0.3 eV from measured ones on average, and anion vacancies' 0.5 eV; it binds localised holes less deeply than our study in r²SCAN, by up to 2 eV in the widest gaps."}, "notes": ["Only the nearest neighbours are listed, so longer bonds may be left out.", "In such a compound of Nb, HSE06's gap may be too wide as well as too narrow, and the levels' depths err with it.", "The remaining notes are on the crystal's structure and ground state.", "In a wide-gap oxide of Ti, V, Nb, Ta, Mo or W, the gap in r²SCAN is typically 0 to 15% below the measured edge of absorption, by our tests."], "caution": "Some of these results are doubtful; see the notes after them.", "values": {"host_band_gap_eV": 4.49, "stable_charges": null, "transition_levels": [{"charges": "+1/-1", "above_valence_band_eV": null, "below_conduction_band_eV": null}, {"charges": "-1/-2", "above_valence_band_eV": 0.97, "below_conduction_band_eV": 3.51}]}, "structure": {"cell": {"a": 7.976}, "sites": [["Ba", "8c", 0.25, 0.25, 0.25], ["Al", "4a", 0, 0, 0], ["Nb", "4b", 0.5, 0.5, 0.5], ["O", "24e", 0.2476, 0, 0]], "relaxed_in": "r²SCAN", "starting_structure": "a calculated one from the Alexandria database"}, "ground_state": {"method": "r²SCAN", "program": "our DFT code", "energy_above_hull_meV_per_atom": 10, "magnetic_order": "none"}, "notes_on_the_results": {"notes": ["Charges from +4 to −2 were calculated, in a supercell of 60 atoms whose images lie 9.8 Å apart. There, at one mean-value k-point, away from Γ, VASP relaxed 25 defect structures with PBEsol, and then, with r²SCAN, the best at each charge that the defect held. A relaxation stops, often at its first step in the second functional, once it is predicted to gain under 4 meV more in the first or 8 meV in the second, and that gain is counted. One that runs out of steps may have up to 50 meV left. The size correction (after Kumagai and Oba) uses a static permittivity of 28.", "VASP then ran HSE06 on five of the defect's structures and on the perfect cell, with the atoms held. Those are the states that were stable in r²SCAN or might become so, and the hybrid hasn't tested any other charge. The valence-band top is the perfect cell's highest level, moved by r²SCAN's step from its k-point to the true top, and the gap of 4.5 eV is HSE06's by our DFT code.", "The study in r²SCAN has these doubts. At a charge of +1, but for the move of the valence-band top to HSE06's, holes are bound hardly more deeply than in the perfect crystal, if at all, and may lie on the host. So that charge isn't counted. By this method a hole also traps itself in the perfect crystal, by 0.30 eV, so no more than the rest of its depth binds it to the defect. Whether a charge more positive than 0 is stable isn't known, since that turns on an energy that this method can't give. The hybrid ran only on its structures, so a level beside a charge of +1 isn't settled here either.", "As the Fermi level rises through the gap, the defect's charge seems to go from +1 to −1, then −2. (+1/−1) isn't settled, and came out 0.96 eV above the valence-band top and 3.52 eV below the conduction-band bottom. It takes more than one electron at once (negative U), and there the charge 0 lies 0.48 eV higher. (−1/−2) lies 0.97 eV above the valence-band top and 3.51 eV below the conduction-band bottom.", "Counting from the valence-band top, the study from r²SCAN's energies, in the same gap, has (+1/0) at 0.86 eV; (0/−1) unsettled at 1.01 eV; (−1/−2) at 1.30 eV. That study's energy at a charge of −1 isn't plain r²SCAN's, whose self-interaction tends to spread a carrier. The trapped hole's energy is taken from its orbital, as calculated in the same structure without that carrier. Not all of that study's levels are settled.", "At a charge of −2, it has 6 O at 2.02 Å, where Nb had 6 O at 2.01 Å. At a charge of −1, with one unpaired electron and 64% of the atoms' spin on one O, it has 6 O at 1.92 to 2.06 Å, where Nb had 6 O at 2.01 Å. At a charge of +1, with one unpaired electron and 58% of the atoms' spin on two O, it has 6 O at 1.78 to 2.06 Å, where Nb had 6 O at 2.01 Å, and lies 0.4 Å off the site, and 2 O atoms have moved 0.7 Å towards the defect's site, and two O have formed a bond of 1.52 Å.", "At a charge of 0, HSE06 leaves a force of 0.8 eV/Å, net of any in the perfect cell, on an atom of a localised state that misses being stable by 0.48 eV, so that state might gain up to some tenths of an eV by relaxing. With self-interaction taken out, the study in r²SCAN traps a hole 1.30 eV from the valence-band top, at a charge of −1. Methods can differ by half an eV or more on such a carrier, even on one structure."]}, "run_times": {"this_property": ["Our DFT code, r²SCAN single point (10 atoms, 4×4×4 k-mesh): 4 s on 4 vCPUs (AMD EPYC).", "Our DFT code, HSE06 single point (10 atoms, 4×4×4 k-mesh): 10 s on 16 vCPUs (AMD EPYC).", "Our DFT code, r²SCAN single point with band energies (10 atoms, 5×5×5 k-mesh, bands at 4 k-points): 6 s on 4 vCPUs (AMD EPYC).", "Our DFT code, r²SCAN DFPT Γ-point phonons, permittivity and Born charges with their ground state (10 atoms, 4×4×4 k-mesh, further k-points of its own for the field's response): 22 s on 4 vCPUs (AMD EPYC).", "pydefect, finite-size charge corrections, 35 runs: 2 to 3 s each on 4 vCPUs, summing to 78 s.", "Its runs, timed or not, include those on the perfect crystal, and the semilocal search for the defect's structures."]}}